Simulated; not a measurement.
{"molecule": "ScI2(OH)", "what": "The cross section and rate for the ionisation of hydroxodiiodoscandium by electrons, with its polarisability, in the gas", "formula": "HI2OSc", "ligands": {"OH": "hydroxo"}, "about": "Each species is calculated as one molecule in vacuum, in its lowest form found. Molecules are chosen to fill series, and some have never been made.", "series": ["The ions of MI2(OH), in the gas", "The ions of Sc(OH)X2, in the gas", "The ions of ScI₃₋ₙ(OH)ₙ, in the gas"], "method": {"structure": "The lowest form found of the neutral, a singlet, from starts that the learned potential OrbMol-v2 proposed. It was relaxed in ωB97X-D3(BJ), in PySCF.", "cross_section": "The binary-encounter-Bethe (BEB) model of Kim and Rudd (Phys. Rev. A 50, 3954), a formula with no fitted constant, on the binding and kinetic energies of Hartree–Fock orbitals from PySCF 2.15.1. Those are in def2-TZVP. The level with the largest share (93%) of the orbital that ωB97X-D3(BJ)'s ion lacks is moved to ωB97M-V's vertical ionisation energy, as is any that lies above that, and the others keep Hartree–Fock's energies, which are often too deep. The rates depend strongly on those levels, so they're rougher than the peak. It's the total over all the ions that a collision gives, but leaves out excitation followed by autoionisation. Orbitals of like energies are listed together. Atoms beyond Ne have that basis uncontracted, and SBKJC core potentials, after Huo and Kim (Chem. Phys. Lett. 319, 576). Ionisation from those cores is left out.", "on_G₀W₀'s_levels": "The same sum, on ωB97X-D3(BJ)'s orbitals in that basis, with their binding energies from PySCF's G₀W₀ (density-fitted, by analytic continuation), and with no level moved. Each estimates a band of the photoelectron spectrum, without spin–orbit coupling, though beyond about 20 eV a real band often breaks up into satellites. Levels that DFT puts deeper than 40 eV only keep DFT's energies, and are marked so. A level's make-up is Löwdin's, in the free atoms' orbitals.", "dipole_and_polarisability": "ωB97M-V without its VV10 term, in PySCF, with all electrons in x2c-TZVPPall and diffuse functions. The polarisability is the electronic part alone, from the dipole in small static fields."}, "checks_against_measurements": ["On 1 measured peak cross section of a transition metal's compound, BEB on Hartree–Fock's levels is off by 0.30 Å² (2.0%), but that is too few to judge. BEB on G₀W₀'s levels is off by 9.7%.", "The rates, and the cross sections away from the peak, aren't checked.", "On 23 measured first photoelectron bands of transition metals' compounds (mostly closed shells), G₀W₀ is off by a mean of 0.25 eV (2.6%) and at most 0.7 eV, which passes the limit of 5% that was set beforehand. Their deeper levels aren't checked.", "On 16 measured polarisabilities (of hydrides, halides, three metallocenes and OsO4), ωB97M-V is off by a mean of 0.31 Å³ (3.6%), which passes the limit of 6% that was set beforehand, as do its trends. It had no case like this one, so this counts as unchecked."], "vertical_ionisation_energy_eV": {"ωB97M-V": 9.45, "PBE0-D3(BJ)": 9.11, "r²SCAN-D4": 8.97, "B2GP-PLYP-D3(BJ)": 9.3, "CCSD(T)": 9.46}, "Hartree–Fock_orbitals_[binding_eV,kinetic_eV,electrons]": [[10.0, 13.7, 2, "moved to the ionisation energy"], [10.4, 12.8, 6], [11.1, 17.6, 2], [11.7, 15.7, 2], [14.4, 56.5, 4], [19.1, 57.1, 2], [23.8, 10.8, 4], [35.5, 75.5, 2], [46.3, 57.0, 6], [74.0, 32.6, 2], [559.6, 794.4, 2]], "BEB_cross_section_Å²": {"10 eV": 0.126, "12 eV": 1.68, "15 eV": 4.69, "20 eV": 8.6, "30 eV": 12.9, "50 eV": 15.3, "70 eV": 15.3, "100 eV": 14.2, "200 eV": 10.7, "500 eV": 6.05, "1000 eV": 3.62}, "its_peak": {"eV": 58, "Å²": 15.5}, "BEB_rate_coefficient_for_Maxwellian_electrons_m³_per_s": {"kT = 2 eV": {"value": 7.9e-16, "with_the_methods'_highest_and_lowest_ionisation_energies": [7.8e-16, 8.8e-16]}, "kT = 3 eV": {"value": 5.7e-15, "with_the_methods'_highest_and_lowest_ionisation_energies": [5.7e-15, 6.2e-15]}, "kT = 5 eV": {"value": 3.2e-14, "with_the_methods'_highest_and_lowest_ionisation_energies": [3.2e-14, 3.4e-14]}, "kT = 10 eV": {"value": 1.4e-13, "with_the_methods'_highest_and_lowest_ionisation_energies": [1.4e-13, 1.4e-13]}}, "on_G₀W₀'s_levels": {"G₀W₀_levels_[binding_eV,kinetic_eV,electrons,make-up]": [[9.6, 14.5, 2, "95% I 5p"], [10.0, 13.6, 6, "89% I 5p"], [10.5, 19.3, 2, "90% I 5p"], [11.1, 17.1, 2, "82% I 5p"], [12.8, 57.9, 4, "86% O 2p"], [17.4, 59.7, 2, "70% O 2p"], [20.5, 11.1, 4, "90% I 5s"], [30.7, 76.1, 2, "73% O 2s"], [40.6, 56.4, 6, "98% Sc 3p", "DFT's"], [63.5, 32.2, 2, "98% Sc 3s", "DFT's"], [523.5, 793.8, 2, "100% O 1s", "DFT's"]], "BEB_cross_section_Å²": {"10 eV": 0.1, "12 eV": 2.11, "15 eV": 5.42, "20 eV": 9.53, "30 eV": 14.2, "50 eV": 16.8, "70 eV": 16.7, "100 eV": 15.5, "200 eV": 11.6, "500 eV": 6.57, "1000 eV": 3.93}, "its_peak": {"eV": 58, "Å²": 16.9}, "BEB_rate_coefficient_for_Maxwellian_electrons_m³_per_s": {"kT = 2 eV": 9.4e-16, "kT = 3 eV": 6.7e-15, "kT = 5 eV": 3.6e-14, "kT = 10 eV": 1.5e-13}, "agreement": "Its first level, at 9.60 eV, is 1% below ωB97M-V's vertical ionisation energy without its spin–orbit shift. Its peak is 10% above that on Hartree–Fock's levels, and its rate at kT = 3 eV is 16% above theirs."}, "in_ωB97M-V": {"dipole_moment_D": 3.09, "mean_polarisability_Å³": 16.4}, "atoms_in_ωB97X-D3(BJ)_Å": "Sc 0.000 0.000 0.000; I 0.851 -2.490 -0.156; I 1.548 2.038 -0.630; O -1.697 0.325 0.574; H -2.585 0.503 0.878", "run_times": ["ωB97X-D3(BJ) relaxations of a neutral species, with its vibrations, and its single points in four functionals and with spin–orbit coupling, and its ions at that structure, its Hartree–Fock orbitals and its dipole in small fields, in PySCF (5 atoms): 486 s on 8 vCPUs (AMD EPYC).", "ωB97X-D3(BJ) single points of a neutral and its cation, with the neutral's Hartree–Fock orbitals and G0W0 levels, in PySCF (5 atoms): 88 s on 4 vCPUs (Intel Xeon)."]}